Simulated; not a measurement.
{"formula": "Zn3Al2Se6", "space_group": "R3", "property": "relaxed structure and formation energy", "method": {"name": "r²SCAN", "program": "dft", "known_error": "On compounds other than oxides and halides in our tests, it missed measured formation enthalpies by 0.06 eV per atom and volumes by 1.6% on average. Its competing phases and elements may have used one too. Put on one zero, their energies agreed within 0.13 meV per atom in nine of ten, but about one magnetic run in fifty ended in another state."}, "notes": ["A learned potential took the relaxation's first steps, and DFT finished it. No distortion of lower symmetry was looked for, except any that an order of spins or orbitals brings, so the crystal may be unstable against one.", "The hull is built from a list of measured and predicted phases of these elements, in the same method. Most of those were relaxed by a learned potential and then loosely by DFT, which in a few left the potential's cell as it was.", "A label such as Al1 counts that element's sites, in the structure's order.", "The formation energy is relative to hcp Zn, fcc Al and trigonal Se.", "Our list of phases has no other structure of this formula, so none was compared.", "The gap in r²SCAN is typically 20 to 30% too narrow, by our tests."], "structure": {"cell": {"a": 6.871, "c": 19.322}, "sites": [["Zn", "9b", 0.0058, 0.3153, 0], ["Al", "3a", 0, 0, 0.1646], ["Al", "3a", 0, 0, 0.501], ["Se", "3a", 0, 0, 0.29], ["Se", "3a", 0, 0, 0.6267], ["Se", "3a", 0, 0, 0.9476], ["Se", "9b", 0.0031, 0.3348, 0.1273]], "relaxed_in": "r²SCAN", "before_relaxation": {"source": "a calculated one, made by putting other elements into a structure from the Materials Project or the Crystallography Open Database and relaxing it with the learned potential PET-OMat", "space_group": "R3", "cell": {"a": 6.954, "c": 19.507}, "sites": [["Zn", "9b", 0.0063, 0.3137, 0], ["Al", "3a", 0, 0, 0.1649], ["Al", "3a", 0, 0, 0.5013], ["Se", "3a", 0, 0, 0.29], ["Se", "3a", 0, 0, 0.6269], ["Se", "3a", 0, 0, 0.9462], ["Se", "9b", 0.0041, 0.3349, 0.1277]]}}, "values": {"formation_energy_eV_per_atom": -0.92, "energy_above_hull_meV_per_atom": 21, "cohesive_energy_eV_per_atom": 3.35, "band_gap_eV": 2.37, "gap_is_direct": false, "least_direct_gap_eV": 2.39, "density_g_per_cm3": 4.56, "volume_Å3_per_atom": 23.94, "magnetic_order": "none", "dimensions_of_bonding": 3, "is_polar": true, "nearest_neighbours_Å": {"Zn–Se": 2.37, "Al–Se": 2.4}, "neighbours": {"Zn": "4 Se at 2.37 to 2.52 Å [ZnSe₄ tetrahedron, angles 105 to 119°]", "Al1 and Al2": "4 Se at 2.40 to 2.43 Å [AlSe₄ tetrahedron]", "Se1 and Se2": "1 Al at 2.42 to 2.43 Å and 3 Zn at 2.48 to 2.52 Å", "Se3": "3 Zn at 2.37 Å", "Se4": "2 Al at 2.40 Å and 1 Zn at 2.46 Å"}, "shortest_distances_of_other_pairs_Å": {"Zn–Zn": 3.72, "Zn–Al": 3.84, "Al–Al": 3.97}, "lowest_mixture_of_other_formulas": [{"formula": "ZnAl2Se4", "space_group": "I-4", "share_of_atoms": 0.636, "formation_energy_eV_per_atom": -0.991, "structure_is_from": "the Materials Project"}, {"formula": "ZnSe", "space_group": "F-43m", "share_of_atoms": 0.364, "formation_energy_eV_per_atom": -0.851, "structure_is_from": "the Materials Project"}], "energy_above_that_mixture_meV_per_atom": 21}, "notes_on_the_results": {"notes": ["Through its 4 Se, Zn shares corners with 6 Zn (Zn–Se–Zn 103 to 111°) and 4 Al. Through its 4 Se, each Al shares corners with 6 Zn and 3 Al (Al–Se–Al 111°).", "No moments survive from a start with parallel spins.", "The band gap is indirect, from a point near k = (0.02, 0.11, 0) to Γ. At their nearest, the two edges' k-points lie 0.13 Å⁻¹ apart. The least direct gap lies at Γ. Here k is in the reciprocal axes of the conventional cell."]}, "run_times": {"relaxation_and_ground_state": ["r²SCAN single point, 2 runs (11 atoms): 20 s (50 k-points, spin-polarised) and 26 s (196 k-points) on 4 vCPUs (AMD EPYC).", "r²SCAN relaxation (11 atoms, 50 k-points, 5 steps): 22 s on 4 vCPUs (AMD EPYC).", "r²SCAN single point with band energies, 4 runs (11 atoms, 50 k-points): from 12 s (bands at 4 k-points) to 29 s (bands at 40 k-points) on 4 vCPUs (AMD EPYC), summing to 76 s.", "Together these used 9.6 vCPU-minutes."]}}